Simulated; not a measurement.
{"formula": "La2Ir3AlSi4", "space_group": "P-4m2", "property": "electric field gradients and quadrupole couplings", "method": {"name": "r²SCAN", "program": "dft", "known_error": "These runs use's own PAW data, which differ from the ground state's."}, "notes": ["The gradients are for atoms at rest. Vzz is the tensor's principal value of largest size. A coupling is the size of eQVzz/h, for the isotope's tabulated quadrupole moment Q (Stone, IAEA, INDC(NDS)-0833, 2021). A site's number counts its element's sites in the structure's order.", "Spin–orbit coupling is left out, which can move the gradients at and beside Ir. In our tests it moved some heavy elements' by next to nothing, and Bi's in Bi₂Se₃ by over half."], "caution": "Some of these results are doubtful; see the notes after them.", "values": {"sites": {"La": {"Vzz_1e21_V_per_m2": 6.07, "asymmetry": 0.58, "isotope": "139La", "quadrupole_coupling_size_MHz": 30.2, "highest_NQR_line_MHz": 6.25}, "Ir1": {"Vzz_1e21_V_per_m2": -11.0, "asymmetry": 0.0, "Vzz_axis": "along c", "isotope": "191Ir", "quadrupole_coupling_size_MHz": 217, "highest_NQR_line_MHz": 109}, "Ir2": {"Vzz_1e21_V_per_m2": 3.04, "asymmetry": 0.72, "Vzz_axis": "at right angles to c", "isotope": "191Ir", "quadrupole_coupling_size_MHz": 60.0, "highest_NQR_line_MHz": 32.5}, "Al": {"Vzz_1e21_V_per_m2": -1.59, "asymmetry": 0.0, "isotope": "27Al", "quadrupole_coupling_size_MHz": 5.63, "highest_NQR_line_MHz": 1.69}, "Si1": {"Vzz_1e21_V_per_m2": -2.17, "asymmetry": 0.0}, "Si2": {"Vzz_1e21_V_per_m2": -1.81, "asymmetry": 0.0}, "Si3": {"Vzz_1e21_V_per_m2": 0.65, "asymmetry": 0.33}}}, "structure": {"cell": {"a": 4.198, "c": 10.21}, "sites": [["La", "2g", 0, 0.5, 0.2578], ["Ir", "1a", 0, 0, 0], ["Ir", "2g", 0, 0.5, 0.6203], ["Al", "1b", 0.5, 0.5, 0], ["Si", "1c", 0.5, 0.5, 0.5], ["Si", "1d", 0, 0, 0.5], ["Si", "2g", 0, 0.5, 0.859]], "relaxed_in": "r²SCAN", "starting_structure": "a calculated one from the Alexandria database"}, "ground_state": {"method": "r²SCAN", "program": "dft", "energy_above_hull_meV_per_atom": 59, "magnetic_order": "none"}, "notes_on_the_results": {"notes": ["By Löwdin's projections in the DFT code, Ir1's d orbitals hold 8.13 electrons, and dxy + dx²−y² − (dxz + dyz)/2 − dz² is 0.00, with z along the axis of Vzz; Ir2's d orbitals hold 8.12 electrons, and dxy + dx²−y² − (dxz + dyz)/2 − dz² is +0.02, with z along the axis of Vzz. These counts move charge from anions to cations, so they compare only between sites with like neighbours, and to about 0.03 electron. A positive imbalance makes Vzz more positive, but uneven p orbitals, which aren't counted, often outweigh it.", "The gradient at Ir1 and Ir2 is less sure than the known error says.", "At La, Al, Si1, Si2 and Si3, a coarser mesh of k-points may change the gradient by up to a quarter, or by 0.04 × 10²¹ V/m² where it is small."]}, "run_times": {"this_property": ["r²SCAN single point with electric field gradients (10 atoms, 2,250 k-points): 2.9 min on 4 vCPUs (Intel Xeon).", "r²SCAN single point with electric field gradients on a coarser k-mesh as a check (10 atoms, 1,024 k-points): 38 s on 4 vCPUs (Intel Xeon).", "r²SCAN single point (10 atoms, 486 k-points): 43 s on 4 vCPUs (AMD EPYC).", "Together these used 17 vCPU-minutes."]}}